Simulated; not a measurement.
{"formula": "SrIrF6·2H2O", "space_group": "P2_1/c", "property": "a calculation that gave no result", "of": {"calculation": "Bader's analysis"}, "method": {"name": "Bader's analysis, for the crystal as relaxed in r²SCAN", "program": "dft"}, "notes": ["The remaining notes are on the crystal's structure and ground state.", "The magnetic orders were compared without spin–orbit coupling, which is strong on Ir, and can change which is lowest.", "r²SCAN can choose the wrong magnetic order, or give one to a crystal that really has none."], "caution": "The crystal's structure or ground state is in some doubt; see the notes after the results.", "structure": {"cell": {"a": 6.024, "b": 9.692, "c": 11.803, "beta": 110.34}, "sites": [["Sr", "4e", 0.2362, 0.178, 0.0521], ["Ir", "4e", 0.1349, 0.5387, 0.2286], ["O", "4e", 0.192, 0.5878, 0.5888], ["O", "4e", 0.4336, 0.7023, 0.0109], ["H", "4e", 0.2128, 0.601, 0.6741], ["H", "4e", 0.2974, 0.6538, 0.5704], ["H", "4e", 0.3227, 0.6502, 0.9438], ["H", "4e", 0.5311, 0.1444, 0.4183], ["F", "4e", 0.0111, 0.1637, 0.1912], ["F", "4e", -0.0145, 0.6318, 0.0785], ["F", "4e", 0.1591, 0.5716, 0.8089], ["F", "4e", 0.2897, 0.0504, 0.8825], ["F", "4e", 0.2876, 0.0889, 0.6553], ["F", "4e", 0.4232, 0.6544, 0.2613]], "relaxed_in": "r²SCAN", "starting_structure": "a measured one from the Crystallography Open Database"}, "ground_state": {"method": "r²SCAN", "program": "dft", "energy_above_hull_meV_per_atom": 96, "magnetic_order": "ferromagnetic", "kind_of_order_is_decided_in_this_method": false}, "notes_on_the_results": {"notes": ["The DFT code has no result, since this run didn't finish.", "The remaining notes are on the crystal's structure and ground state.", "Learned potentials relaxed some other structures of this formula and put them higher, and DFT didn't calculate them, so one may still be lower.", "The magnetic order is undecided, since the lowest states are too close to rank with confidence.", "Without a U, the gap in r²SCAN of a compound with moments on an open d shell can be several times too narrow."]}, "run_times": {"this_calculation": ["r²SCAN single point with Bader charges, stopped by an error, 2 runs (56 atoms, 72 k-points, spin-polarised): 6.7 to 7.8 min each on 16 vCPUs (AMD EPYC).", "r²SCAN single point with Bader charges, stopped by an error (56 atoms, 72 k-points, spin-polarised): 7.1 min on 32 vCPUs (AMD EPYC).", "Together these used 7.7 vCPU-hours."]}}